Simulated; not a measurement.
{"formula": "CaAu12In6", "space_group": "R-3", "property": "Bader charges", "method": {"name": "r²SCAN, with Bader's analysis of the density", "program": "our DFT code", "known_error": "In our tests on over 100 crystals, our DFT code's and VASP's mean charges of an element differed by 0.01 e in the median, and by about 0.3 e at most, in perchlorates, where our DFT code's match a calculation with all the electrons."}, "notes": ["Sites are numbered by element in the order of the structure's list, and are given only where an element's atoms differ by 0.05 e or more.", "A Bader charge is not an oxidation state: in a salt it's usually smaller, and in an alloy it also counts how the atoms share the space.", "Our own script averages the atoms' charges, and gives any maximum of the density on a bond between two like atoms of a non-metal or metalloid to those atoms.", "Electrons between the atoms, as in an electride, count as an atom's unless the density has a maximum there.", "The values leave out spin–orbit coupling."], "structure": {"cell": {"a": 12.588, "c": 8.496}, "sites": [["Ca", "3a", 0, 0, 0], ["Au", "18f", 0.0074, 0.1438, 0.3651], ["Au", "18f", 0.0675, 0.4882, 0.7229], ["In", "18f", -0.0049, 0.7535, 0.2666]], "relaxed_in": "r²SCAN", "starting_structure": "a calculated one from the Alexandria database"}, "values": {"mean_charges_e": {"Ca": 1.46, "Au": -0.53, "In": 0.81}, "charges_of_unlike_sites_e": {"Au1": -0.41, "Au2": -0.65}, "mean_basin_volumes_Å3": {"Ca": 13.3, "Au": 22.6, "In": 17.4}}, "ground_state": {"method": "r²SCAN", "program": "our DFT code", "energy_above_hull_meV_per_atom": 58, "magnetic_order": "none"}, "run_times": {"this_property": ["Our DFT code, r²SCAN single point with Bader charges (19 atoms, 224 k-points): 42 s on 16 vCPUs (Intel Xeon)."]}}